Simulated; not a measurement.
{"formula": "La3Ga", "space_group": "Pm-3m", "property": "Raman spectrum", "method": {"name": "harmonic modes at Γ, from force constants by perturbation theory in r²SCAN", "program": "The DFT code, with our own scripts for the modes and their symmetries", "known_error": "In our tests on 8 metals, half of 23 measured Raman lines were met within 2.1%, but three were 13 to 15% off."}, "notes": ["The k-points can move a metal's low modes far: in our tests a denser mesh raised one by half in one metal, and made a large imaginary one real in another.", "The remaining notes are on the crystal's structure and ground state.", "A real form can lie above another if it is made at high pressure or temperature. DFT can also misrank two forms, as r²SCAN puts rutile above anatase, and hcp Co above bcc."], "caution": "Some of these results are doubtful; see the notes after them.", "values": {"lines_allowed_by_symmetry": 0, "strongest_line_cm-1": null, "strongest_line_percent_of_area": null, "strongest_line_efficiency_1e-9_per_cm_per_sr": 0, "total_efficiency_1e-9_per_cm_per_sr": 0, "lines": [], "optical_modes_by_where_symmetry_allows_them": {"infrared": "2T1u", "neither Raman nor infrared": "T2u"}}, "structure": {"cell": {"a": 4.933}, "sites": [["La", "3c", 0, 0.5, 0.5], ["Ga", "1a", 0, 0, 0]], "relaxed_in": "r²SCAN", "starting_structure": "a calculated one from the Materials Project"}, "ground_state": {"method": "r²SCAN", "program": "dft", "energy_above_hull_meV_per_atom": 72, "magnetic_order": "none"}, "notes_on_the_results": {"notes": ["There is no first-order Raman line. Weaker scattering by pairs of phonons isn't calculated.", "The lowest frequency is too near zero to tell whether the crystal would distort, since for such a vibration a real one under 20 cm⁻¹ can't be told from an imaginary one.", "An imaginary mode, T2u at 19i cm⁻¹, isn't Raman-active, and so isn't among the lines.", "Its harmonic spectrum, by frozen waves, has a mode of 16i cm⁻¹ at Γ, so the crystal may distort at 0 K, and all of this is for the undistorted structure.", "The remaining notes are on the crystal's structure and ground state.", "The crystal lies 72 meV per atom above another structure of this formula, one from our own calculations in space group P2_1/c."]}, "run_times": {"this_property": ["r²SCAN DFPT Γ-point phonons with their ground state (4 atoms, 13×13×13 k-mesh): 2.3 min on 16 vCPUs (AMD EPYC)."]}}